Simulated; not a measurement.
{"material": "amorphous SiO₂/largely crystalline HfO₂ with an oxide layer of 75% Sn and 25% Li", "family": "dipole layers between amorphous silica and largely crystalline hafnia", "design": {"dopant": "Sn", "codopant": "Li", "share": 25}, "added_cations_1e14_per_cm2": {"Li": 1.81, "Sn": 5.44}, "method": "Learned potentials made this structure. NEP89 quenched the two films, and PET-MAD relaxed them, and then, with every mass set to 25 u, melted the middle of the stack at 5000 K, held it at 3200 K for 4.5 ps, cooled it to 1400 K in 9 ps and then to 100 K, and relaxed it. r²SCAN at 500 eV (PAW, Γ point, dipole correction) then relaxed it for up to 12 steps, towards 0.12 eV/Å. Atoms tagged 0 stayed where the potentials put them, and those tagged 2 moved as one body. The undoped stacks' and crystalline oxides' values were calculated beforehand in the DFT code, with the same PAW files. A threshold shift is the vacuum step of a blank, which is the same stack with a layer of HfO₂, less this stack's.", "check_against_measurements": "This method missed its check: for six elements, differences between mean shifts were 0.32 V off, where 0.25 was allowed and predicting no change gives 0.44. That supports a large change's direction, and not its size. The other quantities are unchecked. No measured shift was compared for Li. No measured shift was compared for Sn.", "limits": "There is no silicon channel, gate metal or fixed charge, and the layer was put at the interface by hand. The potentials have no explicit long-range electrostatics. PET-MAD's energies favour large dipoles more than r²SCAN's do, so it probably exaggerates differences between layers. The slab's free faces can set its gap. The melt's height is fixed by an assumed volume for each oxide, which the added thickness mostly repeats.", "note": "This is one small glass. Its step scatters from glass to glass by 0.6 to 1.2 V, depending on the layer, so only the mean of many is a prediction. A state's shares are as the DFT code divides it among the atoms, and another division would give other shares.", "zero_of_the_shifts": "The blank only adds HfO₂ to HfO₂, which should shift nothing, yet its vacuum step lies 0.26 ± 0.05 V from that of the stack with no layer, for an unknown cause. So the zero of these shifts is unsure by about that much, and those from the blank were mostly more negative than the measured ones.", "threshold_shift_of_all_cells_V": {"mean": -0.307, "standard_error": 0.076, "cells": 122, "mean_from_the_stack_with_no_layer": -0.059}, "r2SCAN": {"vacuum_step_hafnia_less_silica_eV": -2.017, "slab_gap_eV": 3.073, "highest_filled_state_shares": {"Si": 0.0, "O": 0.94, "Hf": 0.04, "Sn": 0.01, "Li": 0.01}, "lowest_empty_state_shares": {"Si": 0.03, "O": 0.6, "Hf": 0.04, "Sn": 0.32, "Li": 0.01}, "threshold_shift_V": 0.474, "largest_force_left_eV_per_angstrom": 0.648, "dopants": {"Li": {"effective_coordination_number": 3.51, "oxygen_bond_angstrom": 1.993, "share_of_its_oxygens_on_Si": 0.43, "share_of_its_oxygens_on_Hf": 0.57}, "Sn": {"effective_coordination_number": 4.58, "oxygen_bond_angstrom": 1.99, "share_of_its_oxygens_on_Si": 0.5, "share_of_its_oxygens_on_Hf": 0.54}}, "Si_O_Si_bridges": 41, "oxygens_on_one_Si": 14, "O_O_bonds": 0}, "structure_from_the_learned_potentials": {"cell_angstrom": [10.5, 10.5, 29.0], "elements": "Si O Si Si Si O O O O Si O O Si O O O O O Si O O Si O O Si Si O Si O Si O O O O Si O O Si O Si O O O Si Si O Si Si Si O Si O O O Si O O O O O O O O Si O O O O O Si O O Hf O Hf O O O O O O Hf O O O Hf Hf O Hf O O Hf Hf Hf O O Hf O Hf O O Hf Hf Hf O Hf O O O Hf O O Hf Hf Hf O O O O O O Hf O O Hf O O O O O O O O O O Hf O O Hf Hf O O O O O Sn O O O Li O O Sn Sn Sn O O Sn O O Li Sn O O O", "tags": "000010011100010000011100110110011101101110000110110000111001101111001000221212122212212122222111211121122122221122122121122111222221111112111111111111111111111111111", "positions_angstrom": [[8.664, 9.329, 6.361], [10.185, 8.838, 6.3], [7.684, 6.596, 6.214], [7.259, 2.282, 8.64], [7.756, 7.243, 11.711], [2.057, 10.131, 6.282], [5.978, 1.662, 7.846], [4.032, 6.351, 14.025], [2.018, 7.752, 14.727], [2.809, 2.393, 9.22], [9.453, 3.037, 5.367], [3.985, 9.291, 7.757], [4.941, 5.082, 6.387], [10.344, 1.197, 10.455], [10.035, 4.465, 7.616], [1.264, 8.725, 8.346], [8.048, 9.364, 7.881], [1.68, 3.224, 8.413], [7.469, 8.053, 8.68], [3.85, 8.728, 12.872], [3.246, 7.727, 9.644], [1.039, 7.202, 15.908], [6.226, 5.941, 5.871], [8.746, 0.332, 5.75], [5.31, 4.387, 9.298], [3.577, 7.893, 14.252], [8.416, 2.32, 7.524], [8.911, 1.61, 11.098], [4.162, 3.242, 9.514], [5.539, 1.998, 6.3], [4.389, 0.881, 6.03], [8.405, 8.326, 12.8], [8.519, 0.384, 12.042], [7.771, 1.531, 9.948], [3.386, 0.126, 7.071], [2.293, 1.929, 10.686], [0.674, 4.904, 10.095], [2.026, 5.938, 6.234], [2.508, 3.212, 13.744], [4.848, 9.778, 12.069], [6.78, 3.749, 9.073], [6.88, 1.986, 5.377], [7.811, 8.13, 5.612], [4.512, 8.522, 9.058], [0.859, 4.606, 8.53], [9.004, 3.004, 11.89], [1.238, 0.792, 11.181], [1.22, 8.806, 6.724], [1.373, 5.814, 11.265], [5.499, 5.404, 10.493], [9.922, 4.499, 5.987], [8.8, 5.603, 5.592], [1.813, 5.718, 7.835], [5.887, 7.891, 8.54], [7.897, 9.857, 13.07], [0.708, 5.351, 12.677], [4.346, 8.612, 15.479], [4.932, 5.23, 7.99], [3.539, 5.602, 5.769], [1.742, 9.828, 10.677], [1.058, 0.838, 12.807], [0.9, 5.006, 5.471], [4.933, 9.406, 10.472], [1.77, 8.418, 9.856], [7.803, 8.009, 10.26], [8.572, 5.88, 11.574], [4.967, 3.49, 6.076], [1.839, 7.519, 5.981], [6.333, 6.978, 12.496], [8.409, 1.913, 5.953], [7.998, 6.759, 7.828], [3.024, 1.074, 8.315], [6.176, 5.168, 22.107], [7.288, 3.418, 21.817], [4.799, 10.317, 19.516], [10.009, 10.416, 21.619], [0.493, 3.52, 17.744], [7.619, 1.669, 23.631], [0.526, 10.242, 17.912], [4.81, 1.665, 23.583], [10.008, 3.411, 21.615], [3.512, 10.415, 23.206], [8.87, 5.746, 14.479], [2.04, 10.414, 21.814], [7.29, 10.42, 21.817], [9.04, 4.699, 16.21], [0.925, 1.665, 22.096], [5.891, 5.116, 20.016], [0.926, 8.665, 22.099], [2.368, 8.666, 23.628], [2.367, 1.668, 23.622], [8.764, 3.415, 23.204], [0.926, 5.164, 22.097], [7.182, 1.725, 18.221], [5.895, 10.47, 17.821], [6.277, 9.84, 12.864], [6.177, 8.669, 22.105], [3.472, 5.497, 19.216], [9.669, 3.489, 19.448], [8.45, 3.196, 17.713], [4.76, 10.418, 21.623], [4.967, 6.835, 19.48], [1.994, 4.985, 17.824], [8.764, 10.418, 23.206], [7.621, 5.166, 23.633], [1.542, 1.705, 17.988], [10.062, 1.666, 23.575], [4.811, 5.167, 23.582], [2.038, 6.915, 21.815], [6.174, 1.668, 22.106], [5.789, 6.851, 17.715], [9.926, 3.367, 14.565], [3.513, 6.914, 23.207], [3.51, 3.415, 23.206], [9.628, 10.309, 19.477], [10.007, 6.914, 21.615], [4.81, 8.665, 23.578], [0.792, 8.656, 19.998], [2.367, 5.165, 23.628], [2.952, 0.338, 18.828], [5.684, 1.697, 19.881], [8.766, 6.916, 23.207], [7.62, 8.672, 23.632], [0.524, 1.699, 19.814], [4.61, 3.635, 19.486], [1.474, 1.456, 16.014], [4.759, 6.916, 21.622], [10.062, 5.163, 23.572], [4.759, 3.416, 21.623], [2.039, 3.417, 21.81], [10.062, 8.661, 23.575], [0.664, 5.22, 19.754], [7.304, 8.336, 15.91], [8.778, 8.557, 19.325], [3.923, 8.528, 18.571], [5.649, 8.597, 16.9], [9.384, 6.056, 17.6], [7.288, 6.919, 21.822], [9.54, 6.644, 19.49], [5.247, 3.993, 15.976], [4.997, 2.187, 15.212], [3.497, 4.768, 16.53], [5.649, 3.163, 17.805], [2.936, 5.574, 11.511], [8.558, 5.049, 19.983], [4.778, 5.715, 12.261], [7.049, 4.706, 15.914], [10.3, 8.211, 15.87], [1.004, 7.34, 10.785], [2.123, 5.158, 14.149], [5.264, 4.037, 13.262], [0.906, 5.582, 15.891], [0.942, 2.14, 14.281], [1.992, 8.999, 18.489], [4.256, 2.347, 13.401], [8.434, 1.586, 19.757], [2.881, 3.097, 18.602], [9.362, 4.658, 12.912], [1.717, 7.288, 17.444], [8.559, 0.276, 17.569], [7.452, 6.956, 14.455], [8.883, 9.468, 16.142], [4.224, 0.778, 12.27], [5.889, 8.678, 20.043], [8.468, 10.42, 14.492]]}, "structure_after_r2SCAN": {"cell_angstrom": [10.5, 10.5, 29.0], "elements": "Si O Si Si Si O O O O Si O O Si O O O O O Si O O Si O O Si Si O Si O Si O O O O Si O O Si O Si O O O Si Si O Si Si Si O Si O O O Si O O O O O O O O Si O O O O O Si O O Hf O Hf O O O O O O Hf O O O Hf Hf O Hf O O Hf Hf Hf O O Hf O Hf O O Hf Hf Hf O Hf O O O Hf O O Hf Hf Hf O O O O O O Hf O O Hf O O O O O O O O O O Hf O O Hf Hf O O O O O Sn O O O Li O O Sn Sn Sn O O Sn O O Li Sn O O O", "tags": "000010011100010000011100110110011101101110000110110000111001101111001000221212122212212122222111211121122122221122122121122111222221111112111111111111111111111111111", "positions_angstrom": [[8.664, 9.329, 6.361], [10.185, 8.838, 6.3], [7.684, 6.596, 6.214], [7.259, 2.282, 8.64], [7.717, 7.106, 11.62], [2.057, 10.131, 6.282], [5.978, 1.662, 7.846], [4.463, 6.282, 14.259], [2.174, 7.471, 14.585], [2.793, 2.378, 9.215], [9.453, 3.037, 5.367], [3.985, 9.291, 7.757], [4.941, 5.082, 6.387], [10.458, 0.923, 10.029], [10.035, 4.465, 7.616], [1.264, 8.725, 8.346], [8.048, 9.364, 7.881], [1.68, 3.224, 8.413], [7.469, 8.053, 8.68], [3.995, 8.461, 12.871], [3.281, 7.609, 9.569], [0.772, 7.166, 15.393], [6.226, 5.941, 5.871], [8.746, 0.332, 5.75], [5.278, 4.357, 9.288], [3.767, 7.778, 14.367], [8.416, 2.32, 7.524], [9.1, 1.335, 10.824], [4.15, 3.198, 9.483], [5.539, 1.998, 6.3], [4.389, 0.881, 6.03], [8.423, 8.161, 12.697], [8.698, 0.028, 11.634], [7.784, 1.526, 9.923], [3.386, 0.126, 7.071], [2.281, 1.88, 10.685], [0.688, 4.879, 10.098], [2.026, 5.938, 6.234], [1.896, 2.81, 13.735], [4.814, 9.649, 12.053], [6.765, 3.736, 9.101], [6.88, 1.986, 5.377], [7.811, 8.13, 5.612], [4.512, 8.522, 9.058], [0.859, 4.606, 8.53], [9.457, 2.616, 11.804], [1.279, 0.622, 10.97], [1.22, 8.806, 6.724], [1.252, 5.844, 11.291], [5.376, 5.325, 10.522], [9.922, 4.499, 5.987], [8.8, 5.603, 5.592], [1.813, 5.718, 7.835], [5.887, 7.891, 8.54], [7.947, 9.717, 12.768], [0.458, 5.347, 12.613], [4.445, 8.669, 15.507], [4.932, 5.23, 7.99], [3.539, 5.602, 5.769], [1.99, 9.734, 10.584], [0.842, 0.501, 12.532], [0.9, 5.006, 5.471], [4.88, 9.387, 10.439], [1.828, 8.327, 9.795], [7.798, 7.988, 10.244], [8.447, 5.712, 11.264], [4.967, 3.49, 6.076], [1.839, 7.519, 5.981], [6.298, 6.896, 12.392], [8.409, 1.913, 5.953], [7.998, 6.759, 7.828], [3.024, 1.074, 8.315], [5.057, 5.017, 21.628], [6.169, 3.267, 21.338], [3.708, 10.168, 19.049], [8.89, 10.264, 21.14], [-0.392, 3.483, 17.218], [6.499, 1.518, 23.152], [-0.631, 9.922, 17.44], [3.69, 1.514, 23.104], [8.889, 3.26, 21.136], [2.393, 10.264, 22.727], [8.3, 5.505, 14.074], [0.921, 10.263, 21.335], [6.17, 10.269, 21.338], [8.45, 4.563, 15.852], [-0.195, 1.514, 21.617], [4.838, 5.022, 19.6], [-0.193, 8.514, 21.619], [1.248, 8.515, 23.149], [1.248, 1.517, 23.143], [7.645, 3.264, 22.725], [-0.193, 5.013, 21.618], [6.155, 1.66, 17.665], [4.958, 10.412, 17.506], [6.343, 9.804, 12.621], [5.058, 8.518, 21.626], [2.5, 5.323, 18.724], [8.686, 3.406, 18.969], [7.663, 2.981, 17.2], [3.641, 10.267, 21.144], [3.92, 6.751, 19.026], [1.185, 4.877, 17.257], [7.644, 10.266, 22.726], [6.501, 5.015, 23.154], [0.553, 1.599, 17.507], [8.942, 1.515, 23.096], [3.691, 5.016, 23.102], [0.919, 6.764, 21.336], [5.054, 1.517, 21.627], [5.088, 6.888, 17.458], [9.455, 3.268, 14.326], [2.393, 6.763, 22.728], [2.391, 3.264, 22.727], [8.408, 10.183, 18.984], [8.888, 6.763, 21.136], [3.691, 8.514, 23.099], [-0.517, 8.457, 19.508], [1.248, 5.014, 23.148], [1.881, 0.117, 18.145], [4.558, 1.582, 19.425], [7.647, 6.765, 22.727], [6.501, 8.521, 23.153], [-0.558, 1.486, 19.242], [3.654, 3.505, 19.0], [0.274, 1.011, 15.636], [3.64, 6.765, 21.143], [8.943, 5.012, 23.093], [3.64, 3.264, 21.144], [0.92, 3.266, 21.331], [8.943, 8.51, 23.095], [-0.426, 5.023, 19.412], [7.28, 8.224, 15.609], [7.494, 8.41, 18.62], [2.588, 8.344, 19.007], [5.879, 8.61, 16.939], [8.839, 6.01, 17.164], [6.169, 6.768, 21.343], [8.486, 6.547, 19.016], [4.665, 4.244, 15.527], [4.64, 2.223, 15.146], [2.726, 4.686, 16.034], [4.878, 3.287, 17.454], [2.778, 5.71, 11.751], [7.48, 4.927, 19.339], [4.673, 5.711, 12.264], [6.47, 4.866, 15.694], [10.267, 8.366, 15.083], [0.936, 7.342, 10.714], [1.594, 4.7, 14.15], [4.638, 3.917, 13.213], [0.337, 5.596, 15.394], [0.151, 1.769, 13.833], [0.906, 8.792, 18.18], [3.715, 2.135, 13.422], [7.306, 1.42, 19.273], [1.966, 2.91, 18.006], [9.162, 4.504, 12.64], [1.108, 7.182, 17.052], [7.479, 0.058, 17.033], [6.939, 6.77, 14.334], [8.783, 9.491, 15.74], [4.066, 0.566, 12.349], [4.927, 8.604, 19.533], [8.488, 10.51, 14.105]]}, "run_times": ["melt and quench of 2 cells with the learned potential PET-MAD, 64 runs (165 atoms): 2,043 to 7,352 s each on 4 vCPUs (AMD EPYC, Intel Xeon).", "r²SCAN relaxation, 126 runs (165 atoms): 115 to 735 s each on 16 vCPUs (AMD EPYC, Intel Xeon).", "HSE06 single point, 3 runs (165 atoms): 440 to 572 s each on 16 vCPUs (AMD EPYC)."]}